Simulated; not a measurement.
{"formula": "Mo3Te4Se2", "space_group": "P3m1", "property": "spin–orbit splittings at the band edges", "method": {"name": "r²SCAN with spin–orbit coupling", "program": "dft", "known_error": "In our tests on 11 semiconductors with no atom heavier than tellurium, r²SCAN's split-off energies were typically 5% under the measured ones (in Carrier and Wei, arXiv:cond-mat/0403409), while its gaps are usually too narrow, and its spin splittings have had only one test against measurement (Sakano et al., arXiv:1205.3005)."}, "notes": ["The bands, and so the gap, were made self-consistent with spin–orbit coupling, with no atom moved."], "caution": "The crystal's structure or ground state is in some doubt; see the notes after the results.", "structure": {"cell": {"a": 3.457, "c": 21.417}, "sites": [["Mo", "1a", 0, 0, 0], ["Mo", "1a", 0, 0, 0.3479], ["Mo", "1b", "1/3", "2/3", 0.6648], ["Te", "1a", 0, 0, 0.5795], ["Te", "1a", 0, 0, 0.7501], ["Te", "1b", "1/3", "2/3", 0.0853], ["Te", "1b", "1/3", "2/3", 0.9147], ["Se", "1b", "1/3", "2/3", 0.2728], ["Se", "1b", "1/3", "2/3", 0.4232]], "relaxed_in": "r²SCAN+rVV10", "starting_structure": "a calculated one from the Alexandria database"}, "values": {"r²SCAN_gap_without_the_coupling_eV": 0.36, "r²SCAN_gap_with_the_coupling_eV": 0.28, "valence_top_at": "H", "conduction_bottom_at": "H", "valence_spin_splitting_meV": 14, "conduction_spin_splitting_meV": 16}, "ground_state": {"method": "r²SCAN+rVV10", "program": "dft", "energy_above_hull_meV_per_atom": 38, "magnetic_order": "none"}, "notes_on_the_results": {"notes": ["Without the coupling, neither edge is a threefold level that lies clear of the other bands, so no split-off energy is given.", "Spins at the valence edge: the band's two branches lie 14 meV apart, with their spins along [0 0 1]. The edge is a valley away from the k-points at which time reversal makes them meet, so it has no linear coefficient. Of such points the band comes nearest to the edge at A, 186 meV lower, near which its branches part by 2αk, with α of 0.05 eV Å across [0 0 1] and next to nothing along it.", "Spins at the conduction edge: the band's two branches lie 16 meV apart, with their spins along [0 0 1]. The edge is a valley away from the k-points at which time reversal makes them meet, so it has no linear coefficient.", "The remaining notes are on the crystal's structure and ground state.", "In r²SCAN+rVV10, a gap as narrow as this crystal's is often half the real one, or less."]}, "run_times": {"this_property": ["r²SCAN single point, 2 runs (9 atoms): 11 s (98 k-points) and 16 s (225 k-points) on 4 vCPUs (AMD EPYC).", "r²SCAN single point with band energies, 2 runs (9 atoms, 144 k-points): 16 s (bands at 14 k-points) and 30 s (bands at 78 k-points) on 4 vCPUs (AMD EPYC).", "r²SCAN+SOC single point with band energies (9 atoms, 144 k-points, with a search for the band edges over many further k-points): 48 s on 16 vCPUs (AMD EPYC).", "Together these used 18 vCPU-minutes."]}}